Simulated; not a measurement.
{"conductor": "TaN (WC type)", "space_group": "P-6m2 (187)", "shape": "a free-standing (0001) film with both faces ending in Ta", "atoms_in_the_bare_cut's_repeat": "Ta2N", "nominal_thickness_nm_at_r²SCAN's_lattice": 0.43, "series": ["The (0001) films of TaN (WC type) with both faces ending in Ta"], "about": "The ballistic conductance counts the channels that are open along the current, with the atoms at rest. It's the most that this perfect periodic structure could pass, with ideal contacts, and isn't a resistivity: a real line conducts far less once it's longer than a mean free path, and roughness can scatter its surface's states most.", "method": "Plane-wave PAW DFT in VASP, in r²SCAN, PBEsol, RPBE and PBEsol+SOC, at 450 eV, with the datasets N and Ta_pv, about 15 Å of vacuum and no dipole correction. The structure is r²SCAN's, and in PBEsol and RPBE it's scaled evenly to that method's own bulk volume, without being relaxed again. PBEsol+SOC adds spin–orbit coupling to PBEsol's converged potential, without further self-consistency. The self-consistent run, which gives the work function, has a Gaussian smearing of 0.06 eV, and k-points that span 60 Å or more. In its fixed potential we took the bands and their slopes at 1462 k-points in r²SCAN, on a mesh that is 3 times as fine near the Fermi level. Our own script then continued each level linearly across its cell of that mesh, found the chemical potential at 300 K, and averaged the number of open channels over the electrons' energies. The bulk's values are calculated likewise, along the same direction. The nominal thickness is that of a layer that holds the conductor's atoms at the bulk's mean volume for an atom. The excess energy is at 0 K, over as much of the bulk crystal as its atoms make, with the rest as Ta metal. That is a lower bound, as the conductor may form a richer compound before it can stand beside that element. 1 fΩ m² is 10⁻¹⁵ Ω m², and one quantum is 77.5 µS.", "structure_found_by": "It's a flat cut through the crystal. It keeps r²SCAN's bulk lattice along its plane, in the shortest repeat. PBEsol relaxed all its atoms, both as cut and from a shaken start with no symmetry. The shaken one ended no lower, to within 4 meV, so r²SCAN then relaxed the other. Longer repeats and other packings weren't searched, so it needn't be the lowest form, and a real film might reconstruct or break up. r²SCAN's relaxation has 0.1 eV of smearing, and k-points that span 40 Å or more. With those it also tried a start with parallel moments and one with mixed signs. The cell is 0.023 eV lower with moments, so it was relaxed again with them, and the other methods start from those. Each method's final run also started from larger moments, whose state is taken, with no further relaxation, if it's over 3 meV lower. Another magnetic order may be lower still.", "tests": "Our sums gave free electrons' exact conductance within 1% in one, two and three dimensions, but they can miscount at a node or a small gap, usually upwards, unless the mesh there is very fine. Several metals' bulk conductances are within about 1% of those that a second code, our DFT code, gave by another method, and CoSi's and CuAl2's within 3%. A finer mesh moved most tested bulks' by at most about 1%. In seven films, of Cu, Ru, Mo, NiAl, MoP, CoSi and NbAs, a cutoff of 600 eV, 5 Å more vacuum, denser k-points or a finer mesh for the bands moved r²SCAN's conductance by at most 1.1%, its excess energy by 0.4% and its work function by 0.03 eV (0.7%). ", "lab_check": "The conductance hasn't been checked against measurements. The work functions missed our check, on 24 clean faces of ten elements, in films of 1.5 nm or more, against Derry, Kern and Worth's recommended values (as arXiv:1902.07811 quotes them). On average r²SCAN's were 0.28 eV (5.9%) off, PBEsol's 0.20 eV (4.2%) and RPBE's 0.41 eV (8.7%), mostly too low, where our mark was 5%. Their changes between faces were 38 to 43% off, against a mark of 35%, though about 89% had the right sign.", "doubts": ["Some of these results are doubtful; see the notes after them."], "results": {"r²SCAN": {"ballistic_conductance_along": {"[11-20]": {"in_quanta_of_2e2_over_h_per_nm_of_width": 6.93, "per_area_of_the_cross_section_per_fOhm_m2": 1.24, "the_bulk's_per_fOhm_m2": 0.0358, "over_the_bulk's": 34.7, "quanta_with_the_chemical_potential_shifted_by_eV": {"-0.2": 8.66, "-0.1": 7.6, "+0.1": 6.04, "+0.2": 4.98}, "percent_in_the_up_spin": 26, "conductivity_over_the_bulk's_if_all_states_had_one_lifetime": 30.2}, "[1-100]": {"in_quanta_of_2e2_over_h_per_nm_of_width": 6.79, "per_area_of_the_cross_section_per_fOhm_m2": 1.22, "the_bulk's_per_fOhm_m2": 0.0358, "over_the_bulk's": 34.0, "quanta_with_the_chemical_potential_shifted_by_eV": {"-0.2": 8.51, "-0.1": 7.4, "+0.1": 5.99, "+0.2": 4.98}, "percent_in_the_up_spin": 26, "conductivity_over_the_bulk's_if_all_states_had_one_lifetime": 30.2}}, "density_of_states_at_the_chemical_potential_per_eV_and_atom_of_the_conductor": 0.829, "the_bulk's_density_of_states": 0.0277, "work_function_eV": 4.99, "excess_energy_eV_per_atom": 1.022, "excess_energy_per_nominal_surface_J_m2": 3.29, "moments_in_the_atoms'_spheres_muB": {"least": 0.0, "most": 0.13, "sum": 0.26}}, "PBEsol": {"lengths_scaled_by": 0.9952, "ballistic_conductance_along": {"[11-20]": {"in_quanta_of_2e2_over_h_per_nm_of_width": 8.25, "per_area_of_the_cross_section_per_fOhm_m2": 1.48, "the_bulk's_per_fOhm_m2": 0.0464, "over_the_bulk's": 32.0, "quanta_with_the_chemical_potential_shifted_by_eV": {"-0.2": 10.6, "-0.1": 9.86, "+0.1": 6.64, "+0.2": 3.95}, "conductivity_over_the_bulk's_if_all_states_had_one_lifetime": 25.7}, "[1-100]": {"in_quanta_of_2e2_over_h_per_nm_of_width": 8.25, "per_area_of_the_cross_section_per_fOhm_m2": 1.48, "the_bulk's_per_fOhm_m2": 0.0464, "over_the_bulk's": 32.0, "quanta_with_the_chemical_potential_shifted_by_eV": {"-0.2": 10.3, "-0.1": 9.75, "+0.1": 6.63, "+0.2": 3.92}, "conductivity_over_the_bulk's_if_all_states_had_one_lifetime": 25.7}}, "density_of_states_at_the_chemical_potential_per_eV_and_atom_of_the_conductor": 1.13, "the_bulk's_density_of_states": 0.0345, "work_function_eV": 5.01, "excess_energy_eV_per_atom": 1.037, "excess_energy_per_nominal_surface_J_m2": 3.37, "moments_in_the_atoms'_spheres_muB": "none"}, "RPBE": {"lengths_scaled_by": 1.0087, "ballistic_conductance_along": {"[11-20]": {"in_quanta_of_2e2_over_h_per_nm_of_width": 7.39, "per_area_of_the_cross_section_per_fOhm_m2": 1.31, "the_bulk's_per_fOhm_m2": 0.0413, "over_the_bulk's": 31.7, "quanta_with_the_chemical_potential_shifted_by_eV": {"-0.2": 9.83, "-0.1": 9.09, "+0.1": 5.93, "+0.2": 4.74}, "percent_in_the_up_spin": 32, "conductivity_over_the_bulk's_if_all_states_had_one_lifetime": 26.0}, "[1-100]": {"in_quanta_of_2e2_over_h_per_nm_of_width": 7.27, "per_area_of_the_cross_section_per_fOhm_m2": 1.29, "the_bulk's_per_fOhm_m2": 0.0413, "over_the_bulk's": 31.2, "quanta_with_the_chemical_potential_shifted_by_eV": {"-0.2": 9.63, "-0.1": 8.89, "+0.1": 5.91, "+0.2": 4.72}, "percent_in_the_up_spin": 33, "conductivity_over_the_bulk's_if_all_states_had_one_lifetime": 26.0}}, "density_of_states_at_the_chemical_potential_per_eV_and_atom_of_the_conductor": 1.12, "the_bulk's_density_of_states": 0.034, "work_function_eV": 4.79, "excess_energy_eV_per_atom": 0.92, "excess_energy_per_nominal_surface_J_m2": 2.91, "moments_in_the_atoms'_spheres_muB": {"least": 0.0, "most": 0.11, "sum": 0.22}}, "PBEsol+SOC": {"lengths_scaled_by": 0.9952, "ballistic_conductance_along": {"[11-20]": {"in_quanta_of_2e2_over_h_per_nm_of_width": 8.45, "per_area_of_the_cross_section_per_fOhm_m2": 1.52, "the_bulk's_per_fOhm_m2": 0.019, "over_the_bulk's": 80.0, "quanta_with_the_chemical_potential_shifted_by_eV": {"-0.2": 10.3, "-0.1": 9.77, "+0.1": 6.55, "+0.2": 3.85}, "conductivity_over_the_bulk's_if_all_states_had_one_lifetime": 66.4}, "[1-100]": {"in_quanta_of_2e2_over_h_per_nm_of_width": 8.38, "per_area_of_the_cross_section_per_fOhm_m2": 1.51, "the_bulk's_per_fOhm_m2": 0.019, "over_the_bulk's": 79.5, "quanta_with_the_chemical_potential_shifted_by_eV": {"-0.2": 10.0, "-0.1": 9.6, "+0.1": 6.48, "+0.2": 3.79}, "conductivity_over_the_bulk's_if_all_states_had_one_lifetime": 66.4}}, "density_of_states_at_the_chemical_potential_per_eV_and_atom_of_the_conductor": 1.2, "the_bulk's_density_of_states": 0.0251}}, "agreement_on_the_conductance_per_area": {"[11-20]": {"range_across_methods_as_percent_of_their_mean": 20, "it_is": "above the bulk's in every method"}, "[1-100]": {"range_across_methods_as_percent_of_their_mean": 21, "it_is": "above the bulk's in every method"}}, "inside_the_film": {"about": "In r²SCAN. The shares of the conductance along [11-20] weigh each state by its projections on the atoms' spheres, which favour d orbitals.", "layers": 3, "spacings_of_the_top_layers_in_the_bulk_and_here_A": [[1.443, 1.439], [1.443, 1.439]], "percent_of_the_conductance_by_layer_from_the_top": [["Ta", 48.6], ["N", 2.8], ["Ta", 48.6]]}, "structure_in_r²SCAN": {"repeat_A": [[2.9372, 0.0, 0.0], [1.4686, 2.5437, 0.0]], "currents'_directions": {"[11-20]": [1.0, 0.0, 0.0], "[1-100]": [0.0, -1.0, 0.0]}, "atoms_A": [["Ta", 0.0, 0.0, 7.511], ["N", 2.937, 1.696, 8.95], ["Ta", 0.0, 0.0, 10.389]], "their_moments_muB": [0.16, 0.0, 0.16]}, "notes_on_the_results": {"doubts": ["It has moments in r²SCAN, unlike the bulk in these runs. r²SCAN tends to overestimate a metal's moments, so they may be too large or spurious.", "The methods differ by over half on the largest moment, which is part of their spread."]}, "run_times": ["r²SCAN relaxation of a bulk crystal, in VASP, 4 runs (1 to 2 atoms): 11 to 44 s each on 16 vCPUs (AMD EPYC, Intel Xeon).", "r²SCAN bands of a bulk crystal, in VASP (2 atoms): 494 s on 16 vCPUs (AMD EPYC).", "PBEsol relaxation of a bulk crystal, in VASP, 4 runs (1 to 2 atoms): 5 to 15 s each on 16 vCPUs (AMD EPYC, Intel Xeon).", "PBEsol bands of a bulk crystal, in VASP (2 atoms): 133 s on 16 vCPUs (Intel Xeon).", "RPBE relaxation of a bulk crystal, in VASP, 4 runs (1 to 2 atoms): 8 to 30 s each on 16 vCPUs (AMD EPYC).", "RPBE bands of a bulk crystal, in VASP (2 atoms): 160 s on 16 vCPUs (AMD EPYC).", "PBEsol bands with spin–orbit coupling of a bulk crystal, in VASP (2 atoms): 772 s on 16 vCPUs (AMD EPYC).", "PBEsol relaxation of a film, in VASP, 2 runs (3 atoms): 21 to 83 s each on 16 vCPUs (AMD EPYC).", "r²SCAN relaxation of a film, in VASP, 2 runs (3 atoms): 66 to 84 s each on 16 vCPUs (Intel Xeon).", "r²SCAN single point of a film, in VASP, 3 runs (3 atoms): 63 to 170 s each on 16 vCPUs (AMD EPYC, Intel Xeon).", "r²SCAN bands of a film, in VASP (3 atoms): 1,230 s on 16 vCPUs (AMD EPYC).", "r²SCAN single point of a bulk crystal, in VASP, 2 runs (1 to 2 atoms): 32 to 65 s each on 16 vCPUs (Intel Xeon).", "PBEsol bands of a film, in VASP (3 atoms): 549 s on 16 vCPUs (AMD EPYC).", "PBEsol single point of a film, in VASP (3 atoms): 62 s on 16 vCPUs (Intel Xeon).", "PBEsol single point of a bulk crystal, in VASP, 2 runs (1 to 2 atoms): 11 to 13 s each on 16 vCPUs (AMD EPYC).", "RPBE bands of a film, in VASP (3 atoms): 584 s on 16 vCPUs (AMD EPYC).", "RPBE single point of a film, in VASP (3 atoms): 30 s on 16 vCPUs (Intel Xeon).", "RPBE single point of a bulk crystal, in VASP, 2 runs (1 to 2 atoms): 8 to 24 s each on 16 vCPUs (AMD EPYC).", "PBEsol bands with spin–orbit coupling of a film, in VASP (3 atoms): 1,634 s on 16 vCPUs (Intel Xeon)."]}